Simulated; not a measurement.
{"formula": "Ti5TaCo4", "space_group": "P4/mmm", "property": "magnetocrystalline anisotropy and orbital moments", "method": {"name": "r²SCAN with spin–orbit coupling, in the projected form, by second variation, summed by tetrahedra", "program": "dft", "known_error": "On 20 ferromagnetic metals in our tests, given their measured structures and orders, it had the measured easy direction for 16 and the anisotropy constant within a factor of two for 10, but another order can reverse its sign. r²SCAN has no unique form for spins that can tilt. On 60 random magnets with small cells, in the DFT code but with smearing, older PAW data and coarser k-meshes, the spin–orbit part in its multicollinear form, which we trust less, differed from the projected form's by a median of 21%, and had the other sign for 6. In the projected form, second variation came within 10% of self-consistent runs for 56 of the 58 of those that had both."}, "notes": ["The anisotropy field is 2K/M, the magnetic hardness is √(K/μ₀M²), and the bound on the energy product is for a coercivity as large as that field.", "With so heavy an element, second variation can be a third off a self-consistent result.", "The anisotropy is for 0 K, and includes the dipolar energy. We haven't tested the orbital moments against measurements.", "An element's sites are numbered as they come in the structure.", "The remaining notes are on the crystal's structure and ground state.", "r²SCAN puts the magnetic metals Cr, Fe and Co too low in energy beside many of their compounds, so one that has been made can seem unstable, most of all where that element is among its competing phases.", "r²SCAN can give a metal moments that are too large, or that the real one lacks, and can choose the wrong order."], "caution": "The crystal's structure or ground state is in some doubt; see the notes after the results.", "structure": {"cell": {"a": 2.986, "c": 15.916}, "sites": [["Ti", "1a", 0, 0, 0], ["Ti", "2g", 0, 0, 0.1879], ["Ti", "2g", 0, 0, 0.3766], ["Ta", "1d", 0.5, 0.5, 0.5], ["Co", "2h", 0.5, 0.5, 0.0937], ["Co", "2h", 0.5, 0.5, 0.282]], "relaxed_in": "r²SCAN", "starting_structure": "a calculated one from the Alexandria database"}, "values": {"anisotropy_constant_MJ_per_m3": 0.28, "anisotropy_energy_meV_per_magnetic_atom": 0.063, "easy_axis": "c", "direction_is_clear_of_the_k_point_error": true, "anisotropy_field_T": 2.6, "magnetic_hardness_parameter": 2.14, "bound_on_the_energy_product_kJ_per_m3": 16, "spin_magnetisation_T": 0.28, "orbital_moments_μB": {"spins along c": {"Ti1": -0.01, "Ti2": -0.011, "Ti3": -0.017, "Ta": -0.007, "Co1": 0.043, "Co2": 0.046}, "spins along a": {"Ti1": -0.011, "Ti2": -0.015, "Ti3": -0.016, "Ta": 0.007, "Co1": 0.043, "Co2": 0.047}}}, "ground_state": {"method": "r²SCAN", "program": "dft", "energy_above_hull_meV_per_atom": 17, "magnetic_order": "ferromagnetic", "kind_of_order_is_decided_in_this_method": false}, "notes_on_the_results": {"notes": ["Spin–orbit coupling is added to the collinear state by second variation. In r²SCAN the spin moments within atomic spheres are Ti1 −0.29, Ti2 −0.29, Ti3 −0.13, Co1 1.42, Co2 1.39 μB.", "The easy axis is c. Spins at right angles to it, along a, cost 0.063 meV per magnetic atom more, so K = 0.284 MJ/m³, to within about 0.060 from the k-points and how they are summed.", "In meV per magnetic atom, the energy along a less that along c is made of +0.081 from spin–orbit coupling in second variation with smearing, −0.015 from removing the smearing and −0.004 from the dipolar fields between the atoms (without a sample's shape). Half the change in each element's spin–orbit energy is Ti +0.001, Ta +0.047, Co +0.013. That splits what two elements cause together equally between them, and would add up to the first part if second order were exact.", "Orbital moments are means over a site's atoms, projected on orthogonalised (Löwdin) atomic orbitals, in second variation, and positive where parallel to the atom's spin.", "The dipolar part is summed over the spin density of the run without spin–orbit coupling. It leaves out each atom's field on itself, taking an atom to be all the points that lie nearest to it. With touching spheres as the atoms, it would be −0.003 meV per magnetic atom, in place of −0.004.", "In its projected form, r²SCAN sees the spin density only along the direction that is being tested, so a tilt of the spins away from that direction has no exchange field.", "The finest k-mesh has 13,689 points. The directions' energies are summed on it by tetrahedra, which have no smearing but converge more slowly with the k-mesh. The density, the spin and orbital moments and the elements' shares have a Gaussian smearing of 0.1 eV. The PAW data and the cutoff, of 561 eV, are the defaults of the DFT code.", "The remaining notes are on the crystal's structure and ground state.", "The magnetic order is undecided, since the lowest states are too close to rank with confidence."]}, "run_times": {"this_property": ["r²SCAN single point (10 atoms, 507 k-points, spin-polarised): 76 s on 4 vCPUs (Intel Xeon).", "NumPy and SciPy, dipolar sum over the spin density: 10 s on 4 vCPUs (Intel Xeon).", "r²SCAN single point with force-theorem magnetic anisotropy, continued from the converged state, 2 runs (10 atoms, 507 k-points, spin-polarised): 15 min (4,056-point k-mesh for the non-self-consistent bands) and 30 min (13,689-point k-mesh for the non-self-consistent bands) on 4 vCPUs (Intel Xeon).", "Together these used 3.1 vCPU-hours."]}}